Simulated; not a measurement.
{"formula": "Ti3Rh4Cu", "space_group": "P4/mmm", "property": "electric field gradients and quadrupole couplings", "method": {"name": "r²SCAN", "program": "dft", "known_error": "In our tests on 74 crystals, 83 quadrupole couplings of various elements lay typically 10% from the measured ones, and within 25% four times in five, though small ones can be far off."}, "notes": ["The gradients are for atoms at rest. Vzz is the tensor's principal value of largest size. A coupling is the size of eQVzz/h, for the isotope's tabulated quadrupole moment Q (Stone, IAEA, INDC(NDS)-0833, 2021). A site's number counts its element's sites in the structure's order."], "caution": "Some of these results are doubtful; see the notes after them.", "structure": {"cell": {"a": 4.321, "c": 6.054}, "sites": [["Ti", "1a", 0, 0, 0], ["Ti", "1b", 0, 0, 0.5], ["Ti", "1c", 0.5, 0.5, 0], ["Rh", "4i", 0, 0.5, 0.246], ["Cu", "1d", 0.5, 0.5, 0.5]], "relaxed_in": "r²SCAN", "starting_structure": "a calculated one from the Alexandria database"}, "values": {"sites": {"Ti1": {"Vzz_1e21_V_per_m2": -0.33, "asymmetry": 0.0, "isotope": "49Ti", "quadrupole_coupling_size_MHz": 2.0, "highest_NQR_line_MHz": 0.428}, "Ti2": {"Vzz_1e21_V_per_m2": -1.97, "asymmetry": 0.0, "isotope": "49Ti", "quadrupole_coupling_size_MHz": 11.8, "highest_NQR_line_MHz": 2.52}, "Ti3": {"Vzz_1e21_V_per_m2": 2.11, "asymmetry": 0.0, "isotope": "49Ti", "quadrupole_coupling_size_MHz": 12.6, "highest_NQR_line_MHz": 2.7}, "Rh": {"Vzz_1e21_V_per_m2": 4.9, "asymmetry": 0.19}, "Cu": {"Vzz_1e21_V_per_m2": 0.07, "asymmetry": 0.0, "Vzz_axis": "along c", "isotope": "63Cu", "quadrupole_coupling_size_MHz": 0.383, "highest_NQR_line_MHz": 0.192}}}, "ground_state": {"method": "r²SCAN", "program": "dft", "energy_above_hull_meV_per_atom": 28, "magnetic_order": "none"}, "notes_on_the_results": {"notes": ["At Cu, a coarser mesh of k-points changes the gradient by 9%.", "By Löwdin's projections, Cu's d orbitals hold 9.75 electrons, and dxy + dx²−y² − (dxz + dyz)/2 − dz² is 0.00, with z along the axis of Vzz. These counts move charge from anions to cations, so they compare only between sites with like neighbours, and to about 0.03 electron. A positive imbalance makes Vzz more positive, but uneven p orbitals, which aren't counted, often outweigh it.", "At Ti1, Ti2, Ti3 and Rh, a coarser mesh of k-points may change the gradient by up to a quarter, or by 0.04 × 10²¹ V/m² where it is small.", "The remaining notes are on the crystal's structure and ground state.", "The crystal lies 28 meV per atom above another structure of this formula, one built by analogy with a form of Ti₃Co₄Cu, in space group R-3m."]}, "run_times": {"this_property": ["r²SCAN single point with electric field gradients (8 atoms, 3,528 k-points): 14 s on 16 vCPUs (AMD EPYC).", "r²SCAN single point with electric field gradients (8 atoms, 1,694 k-points): 24 s on 4 vCPUs (AMD EPYC).", "r²SCAN single point (8 atoms, 768 k-points): 21 s on 4 vCPUs (AMD EPYC).", "Together these used 6.7 vCPU-minutes."]}}